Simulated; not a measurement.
{"material": "amorphous As₃₇Te₆₃", "family": "selector and phase-change alloys", "design": {"base": "Te", "second": "As", "second_percent": 37, "third": null, "third_percent": 0, "fourth": null, "fourth_percent": 0}, "nominal_atomic_percent": {"As": 37.0, "Te": 63.0}, "method": "One cell of this glass, which learned potentials quenched from the melt and DFT then relaxed. One cell's values scatter about the glass's. The melts were cooled under a load, which was chosen to bring six trial glasses near their measured densities. So fast a quench leaves more disorder than a real glass has, and the composition may really crystallise or unmix. VASP then calculated the cells in r²SCAN+rVV10 at one k-point, without spin. A cell counts as relaxed if no force is over 0.15 eV/Å. A learned potential proposes how the ions follow a strain or a field, and directions in which it slides are pinned. That can leave one cell's modulus a fifth too high. The moduli are Voigt's averages, an upper bound. Neighbours are counted within 0.4 Å of the sum of their covalent radii but not across four-membered rings, and their means are over the atoms. The mean bond length averages each kind of bond's median. The formation energy is from the elements' crystals and molecules, whose runs had their own cutoff and k-meshes, with no correction. The electrons' responses are plain r²SCAN's. The spectrum is of independent electrons on a finer mesh, with the empty bands raised by HSE06's shift. Tauc's line is fitted where α is 100,000 to 400,000 per cm. The index is at 1550 nm, from that spectrum alone. The index leaves out the defects' absorption, below the Tauc gap or under 0.25 eV in r²SCAN. A nearly gapless cell's index can be a fifth from the others'.", "check_against_measurements": {"summary": "Against measurements on chalcogenide films and glasses, this method's mean error, and its root-mean-square error in a change, were: density 3% low and 4% (32 cases, and 1 with no value); Young's modulus 14% low and 20% (32 cases); index 7% high and 11% (18 cases); dielectric constant κ 4% high and 24% (8 cases, and 2 with no value); Tauc gap 22% low and 29% (27 cases). Over amorphous materials of all sorts, they were 1% high and 2% for 50 bond lengths, and 1% high and 13% for 53 coordination numbers. Between like materials the Tauc gap did no better than predicting no change. There were too few cases to judge dielectric constant κ. No formation energy or thermal conductivity was compared.", "properties": {"density": {"bar": "met", "least_change_taken_as_resolved": "10%"}, "Young's modulus": {"bar": "missed, with an error in a change of 20%, against a bar of 13% and 44% for predicting no change", "least_change_taken_as_resolved": "22%"}, "refractive index": {"bar": "missed, with an error in a change of 11%, against a bar of 3.5% and 22% for predicting no change", "least_change_taken_as_resolved": "13%"}, "mean bond length": {"bar": "missed, with an error in a change of 2.7% among films, against a bar of 2% and 22% for predicting no change", "least_change_taken_as_resolved": "4%"}, "mean coordination number": {"bar": "missed, with an error in a change of 13% (15% among films), against a bar of 10% and 69% for predicting no change", "least_change_taken_as_resolved": "17%"}}, "failed": {"Tauc gap, between like materials": "an error in a change of 29%, against a bar of 9% and 24% for predicting no change"}}, "atoms_in_the_cell": {"As": 36, "Te": 62}, "density_g_per_cm3": 5.44, "youngs_modulus_gpa": 20.529, "mean_coordination": 2.388, "mean_bond_length_angstrom": 2.67, "formation_energy_ev_per_atom": 0.115, "refractive_index": 4.537, "tauc_gap_ev": 0.698, "bulk_modulus_gpa": 15.038, "shear_modulus_gpa": 8.066, "hse06_gap_between_levels_at_gamma_ev": 0.974, "failures": ["It gave no response to a field. The electrons didn't reach self-consistency."], "structure_from_the_learned_potential": {"cubic_cell_side_angstrom": 14.623, "positions_angstrom": {"As": [[8.334, 5.275, 1.476], [9.782, 3.715, 5.43], [12.872, 1.139, 11.603], [6.49, 13.087, 7.842], [11.974, 8.877, 0.008], [4.898, 8.727, 10.87], [9.334, 7.725, 4.134], [12.128, 1.308, 7.98], [3.078, 1.691, 14.396], [4.61, 10.975, 11.832], [11.907, 6.497, 0.716], [0.148, 13.591, 8.393], [7.763, 2.634, 10.663], [8.644, 9.51, 7.253], [8.441, 2.176, 14.602], [1.108, 1.131, 9.193], [6.946, 5.438, 7.615], [8.496, 0.776, 4.236], [4.239, 11.756, 4.185], [7.672, 7.519, 2.324], [1.111, 1.45, 2.949], [13.757, 0.18, 6.487], [6.057, 10.476, 13.77], [1.46, 8.859, 11.946], [13.682, 2.387, 9.64], [10.503, 9.791, 3.396], [11.108, 2.897, 12.018], [5.424, 5.596, 9.608], [2.476, 10.842, 13.051], [5.662, 0.613, 1.899], [11.207, 6.739, 7.145], [3.465, 14.24, 13.019], [13.778, 9.47, 1.593], [9.167, 1.46, 12.345], [0.668, 2.068, 6.913], [10.647, 6.243, 9.511]], "Te": [[7.193, 8.468, 12.494], [5.931, 7.424, 6.185], [10.73, 2.078, 3.642], [14.31, 3.224, 13.509], [0.608, 5.115, 8.833], [13.968, 10.642, 10.673], [5.876, 5.238, 0.521], [2.752, 6.702, 7.682], [13.556, 7.863, 7.105], [4.375, 3.194, 9.356], [12.373, 10.357, 6.402], [2.731, 1.034, 5.713], [5.937, 10.356, 2.778], [1.215, 12.612, 11.52], [5.375, 3.28, 6.714], [14.341, 11.766, 0.456], [2.616, 3.547, 12.643], [12.093, 4.347, 6.545], [3.059, 4.647, 5.63], [8.886, 11.62, 4.381], [5.74, 0.162, 11.875], [13.977, 3.134, 3.725], [8.392, 7.597, 9.213], [4.338, 13.859, 9.153], [0.448, 7.801, 0.031], [2.196, 12.276, 2.454], [11.036, 13.199, 5.186], [5.916, 2.683, 13.827], [8.43, 13.795, 9.484], [7.355, 5.14, 11.412], [2.367, 9.321, 9.434], [1.686, 9.632, 5.856], [10.645, 10.696, 8.517], [11.344, 6.269, 3.276], [1.889, 5.372, 1.469], [9.702, 5.956, 13.952], [9.652, 10.168, 11.867], [3.602, 7.331, 12.682], [8.706, 1.654, 6.813], [10.002, 3.117, 9.398], [6.776, 2.636, 3.518], [2.416, 8.304, 3.643], [7.951, 12.51, 11.906], [6.379, 10.484, 8.267], [3.201, 3.038, 2.561], [2.561, 13.125, 6.98], [8.064, 14.402, 1.06], [12.685, 12.975, 2.727], [14.279, 6.018, 11.274], [11.676, 2.627, 0.272], [0.328, 11.832, 4.616], [4.436, 12.934, 0.441], [0.672, 5.981, 3.881], [5.513, 14.041, 4.288], [9.772, 10.037, 0.886], [12.159, 7.85, 11.011], [5.786, 6.176, 3.668], [11.951, 13.976, 9.782], [12.036, 11.796, 12.344], [0.537, 0.867, 0.213], [4.476, 8.971, 0.655], [11.563, 14.491, 0.426]]}}, "structure_relaxed_by_dft": {"cubic_cell_side_angstrom": 14.794, "positions_angstrom": {"As": [[8.492, 5.466, 1.57], [10.091, 3.579, 5.56], [13.103, 1.032, 12.021], [6.675, 13.469, 7.991], [12.172, 8.898, 0.175], [4.976, 8.898, 10.648], [9.434, 7.698, 4.337], [12.217, 1.191, 8.492], [3.402, 2.185, 14.729], [4.758, 11.078, 11.789], [12.174, 6.539, 0.972], [0.272, 13.787, 8.465], [7.842, 2.623, 10.929], [8.746, 9.981, 7.075], [8.881, 1.387, 0.181], [1.118, 1.17, 9.396], [7.35, 5.822, 7.684], [8.799, 0.602, 4.206], [3.948, 11.868, 3.9], [7.798, 7.702, 2.473], [1.077, 1.819, 2.936], [13.789, 0.294, 6.767], [6.052, 10.525, 13.823], [1.57, 8.964, 11.695], [13.833, 2.338, 10.037], [10.748, 9.699, 3.674], [11.291, 2.776, 12.401], [5.704, 5.634, 9.578], [2.584, 10.879, 12.94], [5.672, 0.564, 2.058], [11.255, 6.294, 7.439], [3.029, 14.638, 12.996], [14.214, 9.482, 1.477], [9.346, 1.286, 12.456], [0.626, 2.171, 7.143], [10.495, 5.985, 9.811]], "Te": [[7.267, 8.37, 12.983], [5.972, 7.64, 6.307], [11.019, 1.969, 3.683], [14.642, 3.344, 13.755], [0.597, 5.172, 8.88], [13.64, 10.507, 10.906], [6.061, 5.431, 0.55], [2.795, 6.633, 7.656], [13.498, 7.622, 7.559], [4.911, 3.17, 9.096], [12.19, 9.933, 6.669], [2.74, 1.229, 5.947], [5.804, 10.748, 2.477], [1.585, 12.889, 11.543], [5.681, 3.357, 6.457], [14.564, 11.802, 0.194], [2.598, 3.987, 13.035], [12.363, 4.0, 6.81], [3.273, 4.637, 5.589], [9.035, 11.518, 4.559], [5.468, 0.135, 11.9], [14.191, 3.642, 3.583], [8.549, 7.72, 9.23], [4.504, 14.18, 9.326], [0.469, 7.848, 14.477], [2.195, 12.874, 2.114], [11.136, 13.232, 5.243], [5.96, 2.834, 14.246], [8.654, 13.645, 9.741], [7.279, 5.087, 11.658], [2.714, 9.457, 9.273], [0.575, 9.857, 5.458], [10.496, 11.331, 8.48], [11.41, 6.191, 3.481], [1.979, 5.758, 1.231], [10.004, 6.124, 14.27], [9.53, 9.938, 12.382], [3.679, 7.442, 12.432], [8.839, 1.552, 6.731], [9.781, 3.405, 9.298], [7.119, 2.425, 3.24], [2.695, 8.828, 4.032], [8.283, 12.399, 12.257], [6.332, 10.861, 7.771], [3.297, 3.27, 2.417], [2.418, 13.398, 6.892], [7.598, 13.985, 0.794], [12.727, 12.699, 2.967], [14.574, 6.132, 11.385], [11.756, 2.916, 0.219], [0.172, 12.489, 4.686], [4.132, 13.11, 0.022], [0.959, 6.437, 3.683], [5.544, 13.971, 4.375], [10.036, 10.093, 1.168], [12.447, 7.903, 11.157], [5.877, 6.362, 3.799], [12.123, 14.007, 10.313], [12.496, 11.769, 13.079], [0.507, 1.067, 0.397], [4.421, 9.138, 0.582], [11.197, 0.222, 0.623]]}}, "run_times": ["melt and quench on a learned NEP in LAMMPS, and an anneal on PET-MAD-S 1.6, 6 runs (98 to 102 atoms): 731 to 1,128 s each on 4 vCPUs (AMD EPYC, Intel Xeon).", "r²SCAN+rVV10 relaxation in VASP, 6 runs (98 to 102 atoms): 862 to 3,211 s each on 16 vCPUs (AMD EPYC, Intel Xeon).", "r²SCAN response to a field in VASP, 2 runs (98 to 102 atoms): 2,784 to 3,278 s each on 16 vCPUs (AMD EPYC, Intel Xeon).", "r²SCAN+rVV10 force constants in VASP, 2 runs (98 to 102 atoms): 798 to 1,027 s each on 16 vCPUs (AMD EPYC).", "r²SCAN+rVV10 elastic constants in VASP, 6 runs (98 to 102 atoms): 836 to 1,924 s each on 16 vCPUs (AMD EPYC, Intel Xeon).", "HSE06 levels in VASP, 4 runs (98 to 102 atoms): 221 to 502 s each on 16 vCPUs (AMD EPYC).", "r²SCAN optical spectrum in VASP, 4 runs (98 to 102 atoms): 489 to 907 s each on 16 vCPUs (AMD EPYC, Intel Xeon).", "r²SCAN response to a field in VASP, with no result, 2 runs: 191 to 6,419 s each on 16 vCPUs (AMD EPYC)."]}